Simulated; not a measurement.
{"title": "The residual resistivity of Ru (hcp) with B between the sites, 12.0 for each 100 of all its sites", "composition, at.%": {"Ru": 89.3, "B": 10.7}, "the perfect crystal": "Ru (hcp), P6_3/mmc (194)", "series": ["The residual resistivity of Ru (hcp) with B between the sites", "The residual resistivity of Ru (hcp) with defects, about 12 for each 100 of all the crystal's sites", "The residual resistivity of conductors with B between the sites, about 12 for each 100 of all the crystal's sites"], "method": "The Kubo–Greenwood formula, summed by our own script on the levels and velocities of plane-wave PAW DFT in VASP 6.6.1, in r²SCAN, PBEsol and LDA, all on structures that PBEsol relaxed at 520 eV on 2×2×2 k-points. Each method has one self-consistent run on each cell, on 8 other inequivalent k-points, at 400 eV, with a Gaussian smearing of 0.1 eV and the PBE PAW datasets B and Ru. The runs have no spin, and no moments were tried. A periodic cell conducts perfectly by itself, so each one's conductivity, as a mean over directions, was summed with an added scattering rate η of 0.1 to 0.5 eV (a Lorentzian's half width), and fitted to 1/(ρ + aη) + cη. The result is the cells' mean ρ, and the extrapolation is our own. The atoms are at rest, so it leaves out phonons, as well as grain boundaries, surfaces, spin–orbit coupling and localisation beyond the cell.", "structures found by": "Three supercells of different shapes each had 192 Ru sites. In each, 23 B atoms were put at random, but at least 2.45 Å apart, on images of one place. That place is the lowest that the learned potential PET-MAD found for a lone one, by relaxing it from 4 holes and points between neighbours. Each cell was shaken and relaxed on PET-MAD, and PBEsol then relaxed its atoms and its cell. The disorder is frozen in, and wasn't annealed. We didn't calculate whether the crystal would hold so much, or would hold it in this form, so a real film may instead have other defects, clusters or a second phase.", "our tests": "We compared about 680 of our results with about 3 defects for each 100 sites, in PBEsol, with the dilute limit by another method and program, which they needn't match exactly. In hosts with ample carriers, about 530 defects with no spin gave a median of 0.99 times that limit, with four fifths between 0.78 and 1.22 times, and all between 0.3 and 2.5. Another 70 weak scatterers, whose limit is under 5 µΩ·cm, gave 0.8 to 2.3 times, and 34 that were run with spin 0.2 to 1.9. In semimetals and other hosts with few carriers, 46 gave 0.1 to 3.3 times. That leaves out the cases that we call unresolved and ten whose guests lay in another place, and no larger amount was compared. The functionals share these errors, so their spread is no bound on them.", "lab check": "This method narrowly passed its lab check on crystals. r²SCAN (or PBEsol, for three with moments) was off by a factor of 1.32 on average, where our limit for passing is 1.35, against the measured residual resistivities of 21 crystals with 2 to 26% of vacancies or solutes. It gave 0.6 to 1.3 times the measured value, but 3.5 times for one nitride whose perfect crystal is unstable. It put in the right order all ten pairs that differ only in amount, and whose measured values differ by over 20%. None had interstitials or exchanged atoms, and none was of NiAl, TiN, Ru, Mo, Rh or Ir.", "results": {"r²SCAN": {"the residual resistivity, in µΩ·cm": 39.4, "the same from each cell alone, µΩ·cm": [41.4, 38.7, 38.2], "the same from η of 0.2 to 0.6 eV, µΩ·cm": 40.6, "the same for the perfect crystal, which should give zero, µΩ·cm": 0.3, "states at the Fermi level, per eV and atom": 0.78, "the perfect crystal's states there": 0.83}, "PBEsol": {"the residual resistivity, in µΩ·cm": 39.0, "the same from each cell alone, µΩ·cm": [40.8, 38.3, 38.0], "the same from η of 0.2 to 0.6 eV, µΩ·cm": 40.3, "the same for the perfect crystal, which should give zero, µΩ·cm": 0.3, "states at the Fermi level, per eV and atom": 0.82, "the perfect crystal's states there": 0.85}, "LDA": {"the residual resistivity, in µΩ·cm": 38.9, "the same from each cell alone, µΩ·cm": [40.6, 38.2, 37.8], "the same from η of 0.2 to 0.6 eV, µΩ·cm": 40.1, "the same for the perfect crystal, which should give zero, µΩ·cm": 0.3, "states at the Fermi level, per eV and atom": 0.81, "the perfect crystal's states there": 0.86}}, "the methods' range, as % of their mean": 1, "the resistivity over the number of defects for each 100 of all the sites, µΩ·cm": {"r²SCAN": 3.3, "PBEsol": 3.3, "LDA": 3.2}, "each element's rough share of the states at the Fermi level within the atoms' spheres, in r²SCAN, %": {"Ru": 99, "B": 1}, "the relaxed cells, in PBEsol": {"density, g/cm³": 11.9, "the perfect crystal's density, g/cm³": 12.7, "swelling over the perfect crystal with as many sites, % by volume (unsure by 0.5 points or more)": 7.6, "a guest's mean number of host atoms within 1.25 times its distance from the second nearest": {"Ru": 6.0}, "the largest principal strain of any cell against the perfect crystal, at equal volumes, % (unsure by up to 2 points)": 1.2, "rms move of the atoms from their sites, Å": 0.15, "shortest and typical distance from an atom of the first element to the nearest of the second, Å": {"B–B": [1.92, 2.93], "B–Ru": [1.98, 2.02], "Ru–Ru": [2.44, 2.58]}}, "the first cell": {"vectors, Å": [[5.49, -9.499, -8.72], [11.014, 0.011, 8.73], [-5.501, -9.497, 8.71]], "atoms, Å": [["B", 6.7, -6.79, 4.37], ["B", 4.23, -7.14, 8.78], ["B", 12.37, -11.88, 4.38], ["B", 8.21, -9.48, 6.55], ["B", 5.77, -5.09, 4.33], ["B", 12.4, -7.08, 2.23], ["B", 8.17, -14.23, 0.0], ["B", 1.38, -16.63, -2.15], ["B", 4.13, -2.39, 4.46], ["B", 11.09, -9.45, 0.0], ["B", 5.53, -9.53, -6.56], ["B", 2.79, -9.47, 8.74], ["B", 5.44, -4.76, 8.71], ["B", 1.36, -7.13, 6.48], ["B", 8.26, -9.48, -0.06], ["B", 2.71, -14.23, 2.19], ["B", 2.76, -9.5, 0.0], ["B", 2.75, -4.81, 2.11], ["B", 5.54, -9.5, 15.27], ["B", 1.39, -7.12, -2.19], ["B", 6.86, -11.86, 2.27], ["B", 9.65, -11.83, -0.07], ["B", 6.86, -11.84, 10.89], ["Ru", 1.26, -15.08, 1.04], ["Ru", 2.76, -15.93, 3.33], ["Ru", -0.06, -12.66, 1.09], ["Ru", 1.26, -13.39, 3.34], ["Ru", -0.02, -12.67, 5.47], ["Ru", 1.38, -13.43, 7.6], ["Ru", -1.36, -10.28, 5.47], ["Ru", -0.01, -11.09, 7.6], ["Ru", -2.64, -7.98, 5.39], ["Ru", -1.37, -8.72, 7.65], ["Ru", 2.79, -17.43, 1.12], ["Ru", 4.12, -18.17, 3.26], ["Ru", 4.12, -15.04, 5.46], ["Ru", 5.49, -15.79, 7.61], ["Ru", 2.75, -12.58, 1.03], ["Ru", 4.17, -13.43, 3.38], ["Ru", 2.73, -12.69, 5.44], ["Ru", 4.09, -13.45, 7.58], ["Ru", 1.28, -10.4, 1.18], ["Ru", 2.72, -11.11, 3.29], ["Ru", 1.33, -10.35, 5.4], ["Ru", 2.72, -11.15, 7.55], ["Ru", 1.29, -10.33, 9.84], ["Ru", 2.77, -11.06, 11.94], ["Ru", -0.04, -7.9, 1.17], ["Ru", 1.33, -8.76, 3.25], ["Ru", -0.11, -8.0, 5.34], ["Ru", 1.24, -8.81, 7.61], ["Ru", -0.02, -7.89, 9.85], ["Ru", 1.36, -8.71, 12.03], ["Ru", -1.4, -5.54, 5.44], ["Ru", -0.12, -6.33, 7.66], ["Ru", 4.23, -15.07, 1.12], ["Ru", 5.51, -15.83, 3.36], ["Ru", 2.82, -12.75, -3.23], ["Ru", 4.1, -13.49, -1.1], ["Ru", 6.85, -15.03, 5.54], ["Ru", 8.24, -15.81, 7.63], ["Ru", 5.4, -12.66, 1.04], ["Ru", 6.83, -13.56, 3.44], ["Ru", 5.48, -12.67, 5.53], ["Ru", 6.88, -13.42, 7.61], ["Ru", 5.42, -12.7, 9.71], ["Ru", 6.89, -13.51, 12.03], ["Ru", 4.16, -10.26, -3.29], ["Ru", 5.46, -11.1, -1.17], ["Ru", 4.17, -10.39, 1.13], ["Ru", 5.34, -11.07, 3.36], ["Ru", 4.08, -10.34, 5.44], ["Ru", 5.47, -11.11, 7.62], ["Ru", 4.22, -10.34, 9.88], ["Ru", 5.44, -11.01, 12.1], ["Ru", 2.84, -7.99, -3.31], ["Ru", 4.23, -8.67, -1.18], ["Ru", 2.73, -7.81, 1.08], ["Ru", 4.05, -8.79, 3.18], ["Ru", 2.79, -8.08, 5.35], ["Ru", 4.28, -8.76, 7.53], ["Ru", 2.63, -7.84, 9.99], ["Ru", 4.12, -8.71, 11.99], ["Ru", 8.24, -17.38, 5.4], ["Ru", 9.52, -18.11, 7.63], ["Ru", 1.26, -5.62, 1.02], ["Ru", 2.62, -6.48, 3.31], ["Ru", 1.27, -5.46, 5.33], ["Ru", 2.86, -6.3, 7.52], ["Ru", 6.78, -15.14, 1.22], ["Ru", 8.18, -15.78, 3.42], ["Ru", -0.02, -3.2, 1.08], ["Ru", 1.25, -3.94, 3.22], ["Ru", 5.43, -12.71, -3.29], ["Ru", 6.73, -13.39, -1.18], ["Ru", 9.65, -15.02, 9.84], ["Ru", -0.01, -15.78, 3.27], ["Ru", 8.25, -12.69, 5.51], ["Ru", 9.6, -13.46, 7.67], ["Ru", 8.34, -12.75, 9.8], ["Ru", -1.35, -13.47, 3.29], ["Ru", 6.74, -10.23, 1.07], ["Ru", 8.31, -10.99, 3.46], ["Ru", 6.74, -10.35, 5.44], ["Ru", 8.27, -11.17, 7.7], ["Ru", 6.87, -10.17, 9.77], ["Ru", 8.36, -11.05, 12.03], ["Ru", 7.01, -10.36, 14.14], ["Ru", -2.7, -11.1, 7.57], ["Ru", 5.5, -7.88, -3.36], ["Ru", 6.8, -8.65, -1.25], ["Ru", 5.5, -7.93, 0.96], ["Ru", 6.84, -8.68, 3.23], ["Ru", 5.36, -8.06, 5.34], ["Ru", 6.82, -8.59, 7.68], ["Ru", 5.64, -7.95, 9.98], ["Ru", 6.91, -8.7, 12.07], ["Ru", 5.41, -7.82, 14.09], ["Ru", -4.0, -8.79, 7.75], ["Ru", 4.2, -5.5, -3.27], ["Ru", 5.53, -6.35, -1.19], ["Ru", 4.22, -5.55, 0.88], ["Ru", 5.21, -6.52, 3.01], ["Ru", 4.01, -5.64, 5.32], ["Ru", 5.6, -6.38, 7.41], ["Ru", 4.05, -5.57, 10.1], ["Ru", 5.55, -6.29, 12.05], ["Ru", 9.6, -15.0, 5.48], ["Ru", 10.88, -15.74, 7.65], ["Ru", -2.72, -12.67, 5.45], ["Ru", 4.16, -3.94, -1.14], ["Ru", 2.81, -3.07, 1.0], ["Ru", 4.26, -3.99, 3.2], ["Ru", 2.53, -3.24, 5.36], ["Ru", 4.09, -3.9, 7.33], ["Ru", 8.36, -12.69, 1.25], ["Ru", 9.64, -13.45, 3.43], ["Ru", 1.5, -0.9, 1.04], ["Ru", 2.72, -1.52, 3.23], ["Ru", 6.82, -10.27, -3.35], ["Ru", 8.08, -11.13, -1.27], ["Ru", -0.03, -17.3, 1.05], ["Ru", 6.98, -8.65, -5.42], ["Ru", 10.91, -12.7, 5.58], ["Ru", 1.34, -13.43, -1.06], ["Ru", 9.68, -10.26, 1.25], ["Ru", 10.89, -10.96, 3.35], ["Ru", 9.74, -10.27, 5.52], ["Ru", 10.99, -11.11, 7.69], ["Ru", 9.67, -10.3, 9.84], ["Ru", -0.05, -11.12, 3.3], ["Ru", 8.26, -7.9, -3.28], ["Ru", 9.65, -8.51, -1.2], ["Ru", 8.19, -7.79, 1.14], ["Ru", 9.52, -8.69, 3.33], ["Ru", 8.3, -7.76, 5.43], ["Ru", 9.65, -8.65, 7.78], ["Ru", 8.24, -7.92, 9.88], ["Ru", -1.39, -8.76, 3.21], ["Ru", 1.37, -15.02, 5.44], ["Ru", 8.25, -6.29, -1.12], ["Ru", 6.86, -5.53, 1.03], ["Ru", 8.36, -6.23, 3.2], ["Ru", 7.29, -5.32, 5.65], ["Ru", 8.33, -6.34, 7.73], ["Ru", 6.96, -5.59, 9.85], ["Ru", 8.25, -6.34, 12.04], ["Ru", 12.37, -14.94, 5.46], ["Ru", 2.82, -15.79, -1.0], ["Ru", 5.54, -3.13, 1.03], ["Ru", 7.01, -3.85, 3.15], ["Ru", 5.76, -3.18, 5.42], ["Ru", 7.0, -3.87, 7.69], ["Ru", 11.09, -12.62, 1.28], ["Ru", 12.44, -13.59, 3.26], ["Ru", -1.36, -10.3, 9.81], ["Ru", 5.59, -1.54, 3.24], ["Ru", 9.64, -10.14, -3.27], ["Ru", 11.15, -11.09, -1.22], ["Ru", 12.37, -10.2, 5.54], ["Ru", 2.74, -11.16, -1.19], ["Ru", 10.85, -7.8, 1.16], ["Ru", 12.41, -8.78, 3.33], ["Ru", 10.93, -7.92, 5.37], ["Ru", 1.19, -8.77, -1.03], ["Ru", 9.62, -5.47, 1.03], ["Ru", 10.94, -6.17, 3.37], ["Ru", 9.72, -5.48, 5.51], ["Ru", 10.91, -6.32, 7.69], ["Ru", 9.63, -5.53, 9.86], ["Ru", -0.08, -6.36, 3.25], ["Ru", 2.79, -12.66, 9.74], ["Ru", 9.64, -3.94, 3.25], ["Ru", 8.36, -3.06, 5.41], ["Ru", 9.68, -3.93, 7.66], ["Ru", 8.34, -3.14, 9.83], ["Ru", -1.36, -4.0, 3.25], ["Ru", 6.95, -0.76, 5.39], ["Ru", 8.28, -1.58, 7.61], ["Ru", 12.5, -10.38, 1.15], ["Ru", 13.86, -11.04, 3.28], ["Ru", 5.5, -17.38, 5.4], ["Ru", 12.46, -8.61, -1.2], ["Ru", 13.85, -7.92, 1.07], ["Ru", 4.06, -8.67, -5.43], ["Ru", 6.86, -14.95, 9.72], ["Ru", 13.87, -6.25, 3.37], ["Ru", 12.42, -5.39, 5.46], ["Ru", 2.88, -6.25, -1.13], ["Ru", 11.05, -3.17, 5.47], ["Ru", 1.39, -3.92, -1.09], ["Ru", 4.04, -10.25, 14.14], ["Ru", 11.05, -1.69, 7.68], ["Ru", 15.06, -10.32, 1.0], ["Ru", 5.47, -11.22, -5.41]]}, "run_times": ["relaxations with the learned potential PET-MAD, and not DFT, 5 runs (57 to 215 atoms): 36 to 78 s each on 4 vCPUs (AMD EPYC).", "PBEsol relaxation, in VASP, 5 runs (192 to 215 atoms): 1,286 to 12,231 s each on 32 vCPUs (AMD EPYC, Intel Xeon).", "r²SCAN single point with optical matrix elements, in VASP, 6 runs (192 to 215 atoms): 2,486 to 3,950 s each on 32 vCPUs (AMD EPYC, Intel Xeon).", "PBEsol single point with optical matrix elements, in VASP, 6 runs (192 to 215 atoms): 2,045 to 4,269 s each on 32 vCPUs (AMD EPYC).", "LDA single point with optical matrix elements, in VASP, 6 runs (192 to 215 atoms): 1,933 to 3,344 s each on 32 vCPUs (AMD EPYC, Intel Xeon)."]}